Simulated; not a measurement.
{"formula": "Al8C3N4", "space_group": "R-3m", "property": "surface energy and work function", "of": {"face": "(1 0 -1 4)", "termination": "AlN, with Al2C at 0.38 Å beneath it as cut"}, "method": {"name": "r²SCAN on a slab", "program": "dft", "known_error": "In our r²SCAN tests, work functions were 0.2 eV too low on average and up to 0.7 (37 faces of 16 crystals), and five elements' mean surface energies within 21% of measurement; compounds' are untested."}, "notes": ["The surface stress is rough: in our test on one face of a metal, it went from 0.8 to 1.9 N/m with the mesh and the thickness.", "The cut breaks 9.9 Al–C (1.89 to 2.09 Å) and 6.6 Al–N (1.97 to 1.98 Å) bonds per nm², for the two new faces together.", "The slab is bare and stoichiometric. A learned potential (PET-OMat) chose its cut and starting positions, from which r²SCAN relaxed it. A reconstruction may have been missed, and no other thickness was tried."], "caution": "Some of these results are doubtful; see the notes after them.", "values": {"surface_energy_J_per_m2": 1.77, "work_function_eV": 3.08, "tensile_surface_stress_averaged_over_directions_N_per_m": 3.1, "outer_atoms_move_out_from_slab_middle_A": {"N": 0.28, "Al": -0.29}}, "structure": {"cell": {"a": 3.213, "c": 55.345}, "sites": [["Al", "6c", 0, 0, 0.0627], ["Al", "6c", 0, 0, 0.1501], ["Al", "6c", 0, 0, 0.2252], ["Al", "6c", 0, 0, 0.3158], ["C", "3a", 0, 0, 0], ["C", "6c", 0, 0, 0.1901], ["N", "6c", 0, 0, 0.0958], ["N", "6c", 0, 0, 0.2826]], "relaxed_in": "r²SCAN", "starting_structure": "a measured one from the Crystallography Open Database", "slab": {"atoms": 60, "thickness_A": 10.9, "surface_cell": {"a": 3.21, "b": 18.82, "gamma": 90.0}}}, "ground_state": {"method": "r²SCAN", "program": "dft", "energy_above_hull_meV_per_atom": 115, "magnetic_order": "none"}, "notes_on_the_results": {"notes": ["Relaxing forms new Al–C bonds of 2.00 Å in place of severed ones.", "It moves Al atoms by up to 1.5 Å, so the values are of a face that has rearranged, and may no longer end as it was cut."]}, "run_times": {"this_property": ["The learned potential PET-OMat, first guess at the structure, which DFT may not use (15 atoms): 10 s on 4 vCPUs (AMD EPYC).", "The learned potential PET-OMat, screening and relaxations of candidate slabs, 3 runs (at most 112 atoms): from 52 s (1 face) to 3.6 min (15 faces) on 16 vCPUs, summing to 5.5 min.", "r²SCAN relaxation in a fixed cell, 3 runs (cell with vacuum): from 12 s (15 atoms, 144 k-points, 4 steps) to 3.0 min (60 atoms, 24 k-points, 4 steps) on 16 vCPUs, summing to 5.0 min.", "r²SCAN single point (15 atoms, 289 k-points, cell with vacuum): 7 s on 4 vCPUs (AMD EPYC).", "r²SCAN single point, 5 runs: from 7 s (15 atoms, 1,156 k-points) to 63 s (60 atoms, 51 k-points, cell with vacuum) on 16 vCPUs, summing to 2.9 min.", "Together these used 3.6 vCPU-hours.", "These runs were for 3 cuts of its faces together."]}}